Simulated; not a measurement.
{"material": "amorphous SiO₂/largely crystalline HfO₂ with an oxide layer of 75% Ca and 25% La", "family": "dipole layers between amorphous silica and largely crystalline hafnia", "design": {"dopant": "La", "codopant": "Ca", "share": 75}, "added_cations_1e14_per_cm2": {"Ca": 5.44, "La": 1.81}, "method": "Learned potentials made this structure. NEP89 quenched the two films, and PET-MAD relaxed them, and then, with every mass set to 25 u, melted the middle of the stack at 5000 K, held it at 3200 K for 4.5 ps, cooled it to 1400 K in 9 ps and then to 100 K, and relaxed it. r²SCAN at 500 eV (PAW, Γ point, dipole correction) then relaxed it for up to 12 steps, towards 0.12 eV/Å. Atoms tagged 0 stayed where the potentials put them, and those tagged 2 moved as one body. The undoped stacks' and crystalline oxides' values were calculated beforehand in the DFT code, with the same PAW files. A threshold shift is the vacuum step of a blank, which is the same stack with a layer of HfO₂, less this stack's.", "check_against_measurements": "This method missed its check: for six elements, differences between mean shifts were 0.32 V off, where 0.25 was allowed and predicting no change gives 0.44. That supports a large change's direction, and not its size. The other quantities are unchecked. No measured shift was compared for Ca.", "limits": "There is no silicon channel, gate metal or fixed charge, and the layer was put at the interface by hand. The potentials have no explicit long-range electrostatics. PET-MAD's energies favour large dipoles more than r²SCAN's do, so it probably exaggerates differences between layers. The slab's free faces can set its gap. The melt's height is fixed by an assumed volume for each oxide, which the added thickness mostly repeats.", "note": "This is one small glass. Its step scatters from glass to glass by 0.6 to 1.2 V, depending on the layer, so only the mean of many is a prediction. A state's shares are as the DFT code divides it among the atoms, and another division would give other shares.", "zero_of_the_shifts": "The blank only adds HfO₂ to HfO₂, which should shift nothing, yet its vacuum step lies 0.26 ± 0.05 V from that of the stack with no layer, for an unknown cause. So the zero of these shifts is unsure by about that much, and those from the blank were mostly more negative than the measured ones.", "threshold_shift_of_all_cells_V": {"mean": -0.811, "standard_error": 0.077, "cells": 128, "mean_from_the_stack_with_no_layer": -0.547}, "r2SCAN": {"vacuum_step_hafnia_less_silica_eV": -0.781, "slab_gap_eV": 4.367, "highest_filled_state_shares": {"Si": 0.01, "O": 0.94, "Hf": 0.02, "Ca": 0.02, "La": 0.01}, "lowest_empty_state_shares": {"Si": 0.0, "O": 0.4, "Hf": 0.59, "Ca": 0.0, "La": 0.0}, "threshold_shift_V": -1.014, "largest_force_left_eV_per_angstrom": 0.101, "dopants": {"Ca": {"effective_coordination_number": 5.11, "oxygen_bond_angstrom": 2.326, "share_of_its_oxygens_on_Si": 0.3, "share_of_its_oxygens_on_Hf": 0.67}, "La": {"effective_coordination_number": 4.89, "oxygen_bond_angstrom": 2.459, "share_of_its_oxygens_on_Si": 0.33, "share_of_its_oxygens_on_Hf": 0.58}}, "Si_O_Si_bridges": 45, "oxygens_on_one_Si": 6, "O_O_bonds": 0}, "structure_from_the_learned_potentials": {"cell_angstrom": [10.5, 10.5, 29.0], "elements": "Si O O Si O O Si O O O O O O O O O O O Si Si O Si O O O O Si Si O O Si O O Si Si O Si O Si Si O O O O Si Si O O O O O O O Si Si O O O Si Si Si O O Si O O O Si O O O Si O O O O Hf O O O O Hf O O O O Hf O O O O O O Hf O Hf O O Hf O O O O Hf Hf Hf Hf Hf O Hf Hf Hf Hf O Hf Hf Hf O Hf O O O O Hf O Hf O O O O O O O O O O Hf O O Hf O Hf O O O O O O O Ca Ca O Ca O La Ca La O Ca O Ca", "tags": "00100110100011011001000010011011101100100111100001101101110010010111010111121121111211222212122221221222112121112122112211122111221212221122211211111111111111111", "positions_angstrom": [[9.808, 4.388, 6.133], [6.827, 3.411, 7.927], [10.212, 5.541, 10.113], [0.954, 9.727, 6.581], [6.502, 7.398, 5.585], [7.734, 6.623, 14.131], [2.925, 4.452, 9.328], [2.878, 5.903, 8.489], [8.764, 7.739, 9.839], [0.759, 0.532, 5.595], [5.803, 4.938, 6.137], [9.678, 7.114, 7.589], [3.047, 4.498, 10.967], [3.334, 1.708, 11.566], [9.866, 4.404, 7.748], [3.083, 8.371, 9.337], [1.783, 3.279, 13.213], [4.779, 7.23, 7.422], [6.358, 0.833, 6.569], [9.717, 1.643, 10.819], [8.28, 4.0, 5.739], [10.03, 7.358, 6.025], [0.396, 3.266, 5.64], [7.738, 0.859, 7.467], [6.403, 4.795, 10.221], [0.888, 8.255, 5.899], [6.811, 3.658, 6.331], [9.982, 7.018, 10.703], [2.251, 9.871, 11.351], [4.859, 0.7, 7.285], [10.396, 4.182, 9.251], [4.532, 3.28, 12.864], [1.475, 3.782, 9.088], [3.263, 0.778, 7.719], [5.845, 3.562, 9.286], [5.03, 6.893, 9.908], [3.914, 7.117, 8.765], [10.159, 9.804, 7.603], [4.914, 1.994, 11.826], [6.037, 6.415, 6.78], [4.265, 3.652, 8.746], [2.943, 5.48, 13.41], [5.753, 2.348, 10.41], [3.157, 7.577, 11.886], [8.027, 7.501, 12.871], [0.844, 1.93, 6.446], [7.196, 6.24, 7.939], [6.655, 10.052, 5.588], [10.175, 5.834, 5.459], [0.814, 1.402, 10.785], [7.932, 9.122, 13.144], [2.39, 1.992, 7.009], [0.851, 7.826, 10.525], [2.308, 0.843, 10.718], [7.415, 8.677, 5.982], [9.51, 7.122, 12.227], [9.54, 3.094, 10.101], [3.039, 0.863, 9.286], [9.21, 0.554, 8.114], [8.287, 7.394, 8.357], [3.029, 4.058, 12.572], [6.299, 2.237, 5.724], [8.869, 8.301, 5.338], [2.329, 8.379, 10.783], [10.222, 1.77, 7.645], [5.132, 5.862, 12.333], [8.881, 1.307, 12.131], [5.955, 6.159, 10.996], [7.6, 8.695, 7.624], [9.024, 0.535, 9.726], [2.43, 9.941, 7.249], [3.929, 6.704, 13.007], [0.64, 8.294, 18.977], [7.984, 5.465, 17.84], [6.381, 5.312, 19.985], [6.342, 9.006, 23.651], [6.4, 3.965, 18.314], [9.838, 0.203, 19.941], [2.844, 9.009, 23.653], [2.861, 5.382, 20.057], [8.371, 8.148, 18.342], [9.817, 9.559, 18.185], [6.248, 1.064, 15.195], [4.589, 6.603, 21.649], [9.904, 9.452, 16.14], [6.053, 7.825, 19.352], [4.587, 2.605, 23.225], [9.84, 6.567, 23.61], [1.091, 9.328, 21.84], [2.841, 3.754, 23.662], [6.354, 8.758, 16.37], [6.338, 1.312, 23.596], [6.372, 2.655, 19.82], [2.841, 10.443, 22.119], [1.083, 1.358, 21.64], [6.343, 10.444, 22.123], [4.587, 1.353, 21.639], [8.059, 2.908, 17.812], [9.842, 10.447, 22.126], [9.842, 9.011, 23.658], [9.784, 5.704, 19.96], [4.592, 9.326, 21.834], [8.091, 1.356, 21.644], [4.592, 7.859, 23.229], [1.281, 3.041, 15.173], [8.171, 1.624, 19.51], [1.088, 2.605, 23.23], [1.241, 10.485, 15.85], [6.336, 3.754, 23.652], [1.185, 6.492, 19.463], [7.982, 6.585, 19.52], [9.917, 3.99, 17.704], [8.094, 7.86, 23.23], [4.719, 10.432, 17.958], [6.339, 5.194, 22.129], [2.839, 5.195, 22.135], [4.572, 6.45, 19.434], [3.062, 7.195, 18.369], [1.091, 7.862, 23.235], [9.839, 1.315, 23.6], [1.057, 0.231, 17.836], [2.902, 2.579, 19.585], [2.84, 0.163, 20.028], [9.841, 5.197, 22.136], [8.094, 6.606, 21.648], [1.169, 1.617, 19.443], [9.927, 2.758, 19.553], [6.385, 0.154, 19.996], [8.092, 4.08, 21.843], [8.095, 9.328, 21.837], [1.028, 2.743, 17.552], [2.841, 6.566, 23.606], [8.087, 0.247, 17.978], [2.837, 1.312, 23.591], [1.09, 4.081, 21.848], [6.344, 6.564, 23.6], [6.48, 9.469, 18.236], [2.838, 4.18, 15.774], [4.586, 4.077, 21.838], [8.089, 2.608, 23.23], [9.838, 3.756, 23.662], [4.605, 1.435, 19.439], [0.877, 5.449, 17.839], [1.087, 6.608, 21.652], [7.031, 7.237, 11.543], [4.911, 2.718, 17.716], [0.088, 1.312, 14.861], [4.94, 5.375, 17.8], [2.736, 1.31, 15.421], [7.338, 10.269, 11.309], [2.762, 9.306, 18.324], [5.666, 0.743, 12.448], [4.597, 2.686, 15.386], [4.289, 7.528, 14.316], [4.758, 9.813, 15.081], [2.98, 6.564, 16.0], [8.351, 0.557, 14.599], [2.544, 8.978, 15.95], [7.961, 7.152, 16.153], [10.121, 4.013, 15.747], [2.904, 4.051, 17.986]]}, "structure_after_r2SCAN": {"cell_angstrom": [10.5, 10.5, 29.0], "elements": "Si O O Si O O Si O O O O O O O O O O O Si Si O Si O O O O Si Si O O Si O O Si Si O Si O Si Si O O O O Si Si O O O O O O O Si Si O O O Si Si Si O O Si O O O Si O O O Si O O O O Hf O O O O Hf O O O O Hf O O O O O O Hf O Hf O O Hf O O O O Hf Hf Hf Hf Hf O Hf Hf Hf Hf O Hf Hf Hf O Hf O O O O Hf O Hf O O O O O O O O O O Hf O O Hf O Hf O O O O O O O Ca Ca O Ca O La Ca La O Ca O Ca", "tags": "00100110100011011001000010011011101100100111100001101101110010010111010111121121111211222212122221221222112121112122112211122111221212221122211211111111111111111", "positions_angstrom": [[9.808, 4.388, 6.133], [6.827, 3.411, 7.927], [10.254, 5.579, 10.093], [0.954, 9.727, 6.581], [6.502, 7.398, 5.585], [7.862, 6.532, 14.056], [2.93, 4.464, 9.323], [2.878, 5.903, 8.489], [8.827, 7.778, 9.808], [0.759, 0.532, 5.595], [5.803, 4.938, 6.137], [9.678, 7.114, 7.589], [3.067, 4.583, 10.94], [3.28, 1.83, 11.471], [9.866, 4.404, 7.748], [3.144, 8.401, 9.339], [1.867, 3.324, 13.134], [4.779, 7.23, 7.422], [6.358, 0.833, 6.569], [9.744, 1.651, 10.798], [8.28, 4.0, 5.739], [10.03, 7.358, 6.025], [0.396, 3.266, 5.64], [7.738, 0.859, 7.467], [6.457, 4.716, 10.168], [0.888, 8.255, 5.899], [6.811, 3.658, 6.331], [10.041, 7.063, 10.677], [2.322, 9.901, 11.37], [4.859, 0.7, 7.285], [10.415, 4.204, 9.252], [4.598, 3.309, 12.763], [1.487, 3.78, 9.081], [3.263, 0.778, 7.719], [5.842, 3.512, 9.265], [5.055, 6.833, 9.868], [3.914, 7.117, 8.765], [10.159, 9.804, 7.603], [4.861, 1.993, 11.77], [6.037, 6.415, 6.78], [4.265, 3.652, 8.746], [3.011, 5.557, 13.376], [5.761, 2.275, 10.369], [3.292, 7.64, 11.878], [8.04, 7.452, 12.801], [0.844, 1.93, 6.446], [7.196, 6.24, 7.939], [6.655, 10.052, 5.588], [10.175, 5.834, 5.459], [0.817, 1.342, 10.654], [7.82, 9.057, 13.081], [2.39, 1.992, 7.009], [0.936, 7.842, 10.539], [2.322, 0.85, 10.683], [7.415, 8.677, 5.982], [9.573, 7.206, 12.199], [9.572, 3.12, 10.121], [3.107, 0.812, 9.284], [9.21, 0.554, 8.114], [8.287, 7.394, 8.357], [3.104, 4.124, 12.536], [6.299, 2.237, 5.724], [8.869, 8.301, 5.338], [2.41, 8.409, 10.794], [10.222, 1.77, 7.645], [5.173, 5.752, 12.223], [8.996, 1.291, 12.15], [6.009, 6.078, 10.913], [7.6, 8.695, 7.624], [8.993, 0.573, 9.717], [2.43, 9.941, 7.249], [4.08, 6.696, 12.927], [1.343, 8.192, 18.746], [8.64, 5.36, 17.573], [7.067, 5.146, 19.71], [7.047, 8.83, 23.365], [7.043, 3.8, 18.034], [10.521, 0.059, 19.665], [3.548, 8.832, 23.367], [3.554, 5.212, 19.774], [9.069, 8.031, 18.136], [10.516, 9.414, 17.932], [6.751, 1.023, 14.961], [5.293, 6.427, 21.363], [10.558, 9.158, 15.893], [6.756, 7.648, 19.022], [5.292, 2.429, 22.939], [10.545, 6.391, 23.324], [1.795, 9.151, 21.554], [3.545, 3.577, 23.376], [7.287, 8.836, 16.027], [7.043, 1.136, 23.31], [7.02, 2.497, 19.545], [3.546, 10.266, 21.833], [1.787, 1.181, 21.354], [7.047, 10.267, 21.837], [5.291, 1.176, 21.353], [8.759, 2.805, 17.618], [10.546, 10.271, 21.84], [10.547, 8.834, 23.372], [10.485, 5.489, 19.591], [5.296, 9.149, 21.548], [8.796, 1.18, 21.358], [5.297, 7.683, 22.943], [1.673, 2.962, 15.117], [8.844, 1.481, 19.247], [1.793, 2.429, 22.944], [1.838, 10.344, 15.546], [7.04, 3.578, 23.366], [1.918, 6.392, 19.195], [8.634, 6.444, 19.248], [10.54, 4.002, 17.676], [8.798, 7.683, 22.944], [5.419, 10.237, 17.674], [7.043, 5.017, 21.843], [3.544, 5.018, 21.849], [5.257, 6.298, 19.168], [3.744, 7.106, 18.175], [1.796, 7.685, 22.949], [10.543, 1.138, 23.314], [1.696, 0.138, 17.53], [3.576, 2.408, 19.327], [3.538, 0.0, 19.743], [10.545, 5.021, 21.85], [8.798, 6.429, 21.362], [1.819, 1.487, 19.187], [10.581, 2.63, 19.402], [7.123, -0.004, 19.699], [8.796, 3.903, 21.557], [8.799, 9.152, 21.551], [1.621, 2.693, 17.4], [3.546, 6.39, 23.32], [8.803, 0.145, 17.646], [3.541, 1.136, 23.305], [1.794, 3.904, 21.562], [7.048, 6.387, 23.314], [7.2, 9.328, 17.962], [3.352, 4.024, 15.543], [5.291, 3.9, 21.552], [8.793, 2.431, 22.944], [10.543, 3.58, 23.376], [5.269, 1.264, 19.153], [1.634, 5.422, 17.528], [1.791, 6.432, 21.366], [7.112, 7.098, 11.463], [5.552, 2.545, 17.452], [0.528, 1.221, 14.828], [5.579, 5.206, 17.557], [3.25, 1.192, 15.139], [7.332, 10.443, 11.405], [3.417, 9.201, 18.018], [5.5, 0.705, 12.438], [5.08, 2.586, 15.096], [4.665, 7.445, 14.178], [5.38, 9.667, 14.861], [3.296, 6.399, 15.837], [8.812, 0.329, 14.763], [3.133, 8.857, 15.754], [8.811, 7.041, 15.883], [10.635, 4.058, 15.702], [3.585, 3.89, 17.744]]}, "run_times": ["melt and quench of 2 cells with the learned potential PET-MAD, 64 runs (161 atoms): 1,942 to 5,912 s each on 4 vCPUs (AMD EPYC, Intel Xeon).", "r²SCAN relaxation, 128 runs (161 atoms): 113 to 760 s each on 16 vCPUs (AMD EPYC, Intel Xeon).", "HSE06 single point, 4 runs (161 atoms): 579 to 783 s each on 16 vCPUs (AMD EPYC, Intel Xeon)."]}